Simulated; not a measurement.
{"formula": "Ba2Pt4AuIn3", "space_group": "P-4m2", "property": "orbital make-up of the electronic states", "method": {"name": "r²SCAN, with Löwdin's projections of the states", "program": "our DFT code", "known_error": "In our tests on 61 crystals, our DFT code and VASP agreed within 0.05 eV on a centre and 1 point on a share nine times in ten, but another choice of orbitals often changes a share by 10 to 60% of itself, and typically moves a centre by 0.1 eV, or by 0.3 for an early metal's d and 0.7 for a metal's p."}, "notes": ["Our DFT code projects the states on free atoms' orbitals, made orthogonal by Löwdin's method, and our own script averages over energy, so counts and shares are approximate.", "A shell's centre is the mean energy of the middle 80% of its filled states, over all its element's atoms, and its marks are the means around their 10% and 90% points. Its count includes its share of the bonds, so a formally empty shell has one too.", "Energies are from the Fermi level, and states are counted down to −12 eV, or −17 for Ba 5p, In 5s and In 5p. A shell may have gaps between its marks, so its centre is a mean and needn't be a level. Weight in a distant band can pull a mark far out, and the centre too.", "Densities of states are of both spins, and are converged to about 5%, except beside narrow peaks and in dips. Those at the Fermi level are averaged over about 0.1 eV, so beside a steep edge they take in its tail.", "The rest of the states lies in shells that aren't named, such as most elements' outer s, or in no orbital, as between the atoms. Most metals' empty p shells aren't projected on, so their neighbours' counts and shares take in part of that weight.", "The empty d shell of Ba is projected on for the shares, and not for the counts.", "The d shell of Ba is wide enough to take in part of the neighbours' states, so its weight at the Fermi level can be too high."], "structure": {"cell": {"a": 4.731, "c": 10.758}, "sites": [["Ba", "2g", 0, 0.5, 0.249], ["Pt", "1a", 0, 0, 0], ["Pt", "1b", 0.5, 0.5, 0], ["Pt", "2g", 0, 0.5, 0.6336], ["Au", "1c", 0.5, 0.5, 0.5], ["In", "1d", 0, 0, 0.5], ["In", "2g", 0, 0.5, 0.8807]], "relaxed_in": "r²SCAN", "starting_structure": "a calculated one from the Alexandria database"}, "values": {"filled_shells": {"Ba 5p": {"electrons_per_atom": 6.0, "centre_eV": -13.48, "lower_mark_eV": -13.6, "upper_mark_eV": -12.9}, "Pt 5d": {"electrons_per_atom": 9.2, "centre_eV": -2.82, "lower_mark_eV": -4.3, "upper_mark_eV": -1.6}, "Au 5d": {"electrons_per_atom": 9.7, "centre_eV": -4.11, "lower_mark_eV": -4.9, "upper_mark_eV": -1.8}, "In 5s": {"electrons_per_atom": 1.4, "centre_eV": -5.77, "lower_mark_eV": -7.6, "upper_mark_eV": -1.2}, "In 5p": {"electrons_per_atom": 2.2, "centre_eV": -3.08, "lower_mark_eV": -6.7, "upper_mark_eV": -0.4}}, "states_at_the_fermi_level_per_eV_per_atom": 0.45, "mean_states_per_eV_per_atom_in_ranges_from_the_fermi_level": {"−1.5 to 0 eV": 0.47, "−0.3 to 0 eV": 0.44, "0 to 0.3 eV": 0.46, "0 to 1.5 eV": 0.5}, "shares_at_the_fermi_level_percent": {"In 5p": 37, "Pt 5d": 22, "Ba 5d": 18, "In 5s": 6, "Au 5d": 2, "the rest": 15}, "states_at_the_fermi_level_per_eV_per_atom_of_its_element": {"Ba 5d": 0.4, "Pt 5d": 0.25, "Au 5d": 0.095, "In 5s": 0.095, "In 5p": 0.56}}, "ground_state": {"method": "r²SCAN", "program": "our DFT code", "energy_above_hull_meV_per_atom": 61, "magnetic_order": "none"}, "notes_on_the_results": {"notes": ["Within 1.5 eV of the Fermi level the density of states, per eV and atom and averaged over about 0.1 eV, is highest (0.77) at −1.35 eV. Within 1.5 eV of the Fermi level it is lowest (0.33) at −0.40 eV.", "These states are calculated without spin–orbit coupling, which would split Au 5d, Ba 5p, In 5p and Pt 5d."]}, "run_times": {"this_property": ["Our DFT code, r²SCAN single point with density of states, 2 runs (10 atoms, 256 k-points, 1,176-point k-mesh for the density of states): 44 to 48 s each on 16 vCPUs (AMD EPYC).", "Of these, the runs added for the analysis of the shells (methods run: r²SCAN) used 12 vCPU-minutes.", "Of these, the runs added for the analysis of the Fermi level (methods run: r²SCAN) used 13 vCPU-minutes.", "A calculation may also rest on runs that weren't added for it."]}}